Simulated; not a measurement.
{"formula": "HfNCl", "space_group": "R-3m", "property": "relaxed structure and formation energy", "method": {"name": "r²SCAN+rVV10", "program": "dft", "known_error": "On layered crystals in our tests, it missed measured formation enthalpies by 0.08 eV per atom and volumes by 1.9% on average. Its competing phases and elements may have used one too. Put on one zero, their energies agreed within 0.13 meV per atom in nine of ten, but about one magnetic run in fifty ended in another state."}, "notes": ["A learned potential took the relaxation's first steps, and DFT finished it. No distortion of lower symmetry was looked for, except any that an order of spins or orbitals brings, so the crystal may be unstable against one.", "The values with spin–orbit coupling rest on a further run, with no atom moved. All the others leave it out.", "The hull is built from a list of measured and predicted phases of these elements, in the same method. Most of those were relaxed by a learned potential and then loosely by DFT, which in a few left the potential's cell as it was.", "In our tests the cohesive energies of 22 transition metals missed by 0.4 eV per atom on average, and a compound carries its elements' errors in proportion.", "The formation energy is relative to hcp Hf, N₂ molecules and Cl₂ molecules.", "The gap in r²SCAN+rVV10 is typically 20 to 30% too narrow, by our tests."], "values": {"formation_energy_eV_per_atom": -2.199, "energy_above_hull_meV_per_atom": 0, "cohesive_energy_eV_per_atom": 6.46, "band_gap_eV": 2.48, "gap_is_direct": false, "least_direct_gap_eV": 2.87, "density_g_per_cm3": 7.46, "volume_Å3_per_atom": 16.92, "magnetic_order": "none", "formation_energy_with_spin_orbit_eV_per_atom": -2.194, "band_gap_with_spin_orbit_eV": 2.46, "least_direct_gap_with_spin_orbit_eV": 2.85, "dimensions_of_bonding": 2, "is_polar": false, "nearest_neighbours_Å": {"Hf–N": 2.11, "Hf–Cl": 2.74}, "neighbours": {"Hf": "4 N (3 at 2.11 and 1 at 2.16 Å) and 3 Cl at 2.74 Å", "N": "4 Hf (3 at 2.11 and 1 at 2.16 Å)", "Cl": "3 Hf at 2.74 Å"}, "shortest_distances_of_other_pairs_Å": {"Hf–Hf": 3.32}, "lowest_mixture_of_other_formulas": [{"formula": "Hf3N4", "space_group": "Pnma", "share_of_atoms": 0.583, "formation_energy_eV_per_atom": -1.947, "structure_is_from": "the Materials Project"}, {"formula": "HfCl4", "space_group": "P2/c", "share_of_atoms": 0.417, "formation_energy_eV_per_atom": -2.168, "structure_is_from": "the Materials Project"}], "energy_above_that_mixture_meV_per_atom": -159}, "measured": ["Measured: band gap 3.5 eV (β, indirect, approximate).", "Measured: smallest direct gap 4.0 eV (powder, optical spectroscopy)."], "structure": {"cell": {"a": 3.565, "c": 27.67}, "sites": [["Hf", "6c", 0, 0, 0.1196], ["N", "6c", 0, 0, 0.1976], ["Cl", "6c", 0, 0, 0.3878]], "relaxed_in": "r²SCAN+rVV10", "before_relaxation": {"source": "a calculated one from the Materials Project", "space_group": "R-3m", "cell": {"a": 3.565, "c": 28.569}, "sites": [["Hf", "6c", 0, 0, 0.1212], ["N", "6c", 0, 0, 0.1966], ["Cl", "6c", 0, 0, 0.3914]]}}, "notes_on_the_results": {"notes": ["Through its 4 N and 3 Cl, Hf shares edges with 9 Hf.", "The strongest bonds, judged by their lengths, form layers, and the shortest contact between those is Cl–Cl at 3.65 Å.", "Another structure of this formula, one built by analogy with a form of HfNBr, in space group Pmmn, lies 38 meV per atom above the crystal.", "No moments survive from a start with parallel spins.", "The band gap is indirect, from Γ to a point near k = (0.33, 0.33, 0). The least direct gap lies at a point near k = (0.33, 0.33, 0). Here k is in the reciprocal axes of the conventional cell."]}, "run_times": {"relaxation_and_ground_state": ["r²SCAN+rVV10 single point, 2 runs (6 atoms, 100 k-points): 6 s (spin-polarised) and 7 s on 4 vCPUs (AMD EPYC).", "r²SCAN+rVV10 relaxation (6 atoms, 100 k-points, 7 steps): 9 s on 4 vCPUs (AMD EPYC).", "r²SCAN+rVV10 relaxation (6 atoms, 432 k-points, 2 steps): 5 s on 16 vCPUs (AMD EPYC).", "r²SCAN+rVV10 single point with band energies, 2 runs (6 atoms, 100 k-points): 4 s (bands at 12 k-points) and 10 s (bands at 89 k-points) on 4 vCPUs (AMD EPYC).", "r²SCAN+rVV10+SOC single point with band energies (6 atoms, 100 k-points, bands at 11 k-points): 13 s on 4 vCPUs (AMD EPYC).", "Together these used 4.6 vCPU-minutes."]}}